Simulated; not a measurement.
{"material": "Hf0.5Zr0.5O2 with Sc on 6.25% of the cation sites, compensating vacancies on 1.56% of the O sites and uncompensated vacancies on 3.12% of the O sites, stress-free", "wanted": "its permittivity, stiffness and piezoelectric constants", "series": ["Hf0.5Zr0.5O2 with 2 Sc on cation sites, 1 anion vacancy and n uncompensated anion vacancies, in a cell of 32 formula units, stress-free: the number n changes", "Hf0.5Zr0.5O2 with 2 X on cation sites, 1 anion vacancy and 2 uncompensated anion vacancies, in a cell of 32 formula units, stress-free: the element X changes", "Fluorite oxides with 2 Sc on cation sites, 1 anion vacancy and 2 uncompensated anion vacancies, in a cell of 32 formula units, stress-free: the host changes"], "method": "Plane-wave PAW DFT in our DFT code, at 0 K, in a neutral periodic cell of 32 formula units, Hf15Zr15Sc2O61, with a smooth cutoff centred at 570 eV (510 in HSE06). Structures were searched with the learned potential PET-MAD, and relaxed on the forces of r²SCAN+rVV10. The cations are in one fixed quasi-random arrangement. Vacancies and guest anions are on the lowest sites that a search of each stress-free phase found. The search for the tetragonal phase leans against forms in which Hf and Zr lose their eighth bond, so such a form can lie lower. The cell's edges are relaxed and its angles held, but for the monoclinic one. Values in r²SCAN, PBEsol, LDA and HSE06 are each relaxed again in that functional, on its own lattice. Gaps are between the last filled and the first empty level on four k-points that include Γ, after a search for lower electronic states. Optical permittivities and Born charges are by perturbation theory, on k-points that our DFT code refines. The ions' harmonic response, the stiffness and the Berry phases are by finite differences on the k-point (¼, ¼, ¼), and in HSE06 on those four points.", "definitions": "Permittivities are relative and at fixed strain, stiffnesses are at fixed field, and piezoelectric constants are the proper ones. All are those of one domain, with no part from moving walls, hopping defects or a change of phase. Axes 1, 2 and 3 are x, y and z, which lie along or near each cell's a, b and c. In the polar phase a is the long axis, and c points along the polarisation as counted from the fluorite structure. The tetragonal phase has a cell like the fluorite's, and its fourfold axis is that of its largest shift, which is usually a. d33f is along c, with the plane across it clamped. A mean is a third of the trace. The effective polar frequency is that at which one vibration with all the Born charges' strength would give the ions' part of the permittivity. The shifts are means along axis 3, for a field or a strain along it, and linearity is tested only there. Coordinations are Hoppe's effective ones.", "known_errors": ["Mean errors of r²SCAN+rVV10 against measurements at room temperature, with marks that were set beforehand: monoclinic and polar fluorites' static permittivity, 17% on 4 values (mark 25%); bulk yttria-stabilised zirconia's static permittivity, 21% on 4 values (mark 20%) and 44% on 1 change with doping, which misses; doped tetragonal and cubic films' static permittivity, 41% on 6 values (mark 25%), which misses; yttria-stabilised zirconia's optical permittivity, 9% on 1 value (mark 10%).", "For HfO2 and its alloys alone, the sizes were off by these amounts: static permittivity −31 to +145% (8 values).", "For ZrO2 and its alloys alone, the sizes were off by these amounts: static permittivity −11 to +27% (6 values); optical permittivity +9% (1 value).", "Laboratories differ by up to about half on these permittivities. Stiffnesses, piezoelectric constants, strained films and uncompensated vacancies weren't checked against measurements.", "Against denser k-meshes, in one or two doped cells, the semilocal permittivities, stiffnesses and e33 moved by 0.2% at most, and the shears' e by under 2%, but the one k-point splits tetragonal HfO2's two equal principal values by up to 6%.", "In 16 polar cells VASP, along our DFT code's patterns of shifts, differed on average by 2.9% in the ions' part of ε33, 3.7% in e33 and 0.6% in C33.", "In 3 doped hafnias, the standard deviation between two or three quasi-random arrangements was 0 to 2% in the monoclinic phase's mean static permittivity, 1 to 5% in the polar one's, 18 to 39% in the tetragonal one's and 7 to 43% in e33.", "In 5 doped zirconias, the standard deviation between two or three quasi-random arrangements was 0 to 1% in the monoclinic phase's mean static permittivity, 1 to 10% in the polar one's, 2 to 7% in the tetragonal one's and 3 to 32% in e33."], "doubts": ["Some of these results are doubtful; see the notes after them."], "phases": {"polar orthorhombic (Pca2₁)": {"mean_static_permittivity": {"r²SCAN+rVV10": 23.1, "r²SCAN": 23.7, "PBEsol": 24.4, "LDA": 23.2, "HSE06": 22.7}, "static_permittivity_11_22_33": {"r²SCAN+rVV10": [20.0, 24.1, 25.1], "r²SCAN": [20.5, 24.9, 25.8], "PBEsol": [21.3, 25.9, 26.1], "LDA": [20.2, 24.5, 24.7], "HSE06": [19.6, 23.7, 24.8]}, "mean_optical_permittivity": {"r²SCAN+rVV10": 5.25, "r²SCAN": 5.22, "PBEsol": 5.77, "LDA": 5.81, "HSE06": 4.83}, "e33_C_per_m2": {"r²SCAN+rVV10": -1.66, "r²SCAN": -1.48, "PBEsol": -1.59, "LDA": -1.81, "HSE06": -1.41}, "e31_C_per_m2": {"r²SCAN+rVV10": -1.31, "r²SCAN": -1.53, "PBEsol": -1.24, "LDA": -0.96, "HSE06": -1.57}, "e32_C_per_m2": {"r²SCAN+rVV10": -1.48, "r²SCAN": -1.45, "PBEsol": -1.43, "LDA": -1.4, "HSE06": -1.37}, "e15_C_per_m2": {"r²SCAN+rVV10": -0.19, "r²SCAN": -0.24, "PBEsol": -0.19, "LDA": -0.12, "HSE06": -0.26}, "e24_C_per_m2": {"r²SCAN+rVV10": 0.63, "r²SCAN": 0.62, "PBEsol": 0.67, "LDA": 0.7, "HSE06": 0.54}, "d33_pm_per_V": {"r²SCAN+rVV10": -3.3, "r²SCAN": -2.5, "PBEsol": -3.3, "LDA": -4.2, "HSE06": -2.3}, "d31_pm_per_V": {"r²SCAN+rVV10": -1.7, "r²SCAN": -2.9, "PBEsol": -1.6, "LDA": -0.1, "HSE06": -3.3}, "d32_pm_per_V": {"r²SCAN+rVV10": -2.2, "r²SCAN": -2.0, "PBEsol": -2.2, "LDA": -2.2, "HSE06": -1.6}, "d15_pm_per_V": {"r²SCAN+rVV10": -2.3, "r²SCAN": -3.1, "PBEsol": -2.4, "LDA": -1.4, "HSE06": -3.4}, "d24_pm_per_V": {"r²SCAN+rVV10": 7.5, "r²SCAN": 7.5, "PBEsol": 8.6, "LDA": 8.5, "HSE06": 6.4}, "d33f_pm_per_V": {"r²SCAN+rVV10": -4.53, "r²SCAN": -4.01, "PBEsol": -4.55, "LDA": -5.05, "HSE06": -3.68}, "C11_C22_C33_GPa": {"r²SCAN+rVV10": [364, 376, 366], "r²SCAN": [346, 376, 371], "PBEsol": [352, 360, 351], "LDA": [384, 377, 360], "HSE06": [342, 386, 383]}, "C23_C13_C12_GPa": {"r²SCAN+rVV10": [126, 113, 147], "r²SCAN": [125, 106, 137], "PBEsol": [123, 114, 144], "LDA": [131, 129, 162], "HSE06": [127, 102, 134]}, "C44_C55_C66_GPa": {"r²SCAN+rVV10": [84, 84, 117], "r²SCAN": [83, 78, 112], "PBEsol": [78, 79, 111], "LDA": [82, 88, 120], "HSE06": [85, 77, 113]}, "Hill_bulk_and_shear_moduli_GPa": {"r²SCAN+rVV10": [208, 103], "r²SCAN": [203, 101], "PBEsol": [202, 98], "LDA": [218, 103], "HSE06": [204, 102]}, "gap_eV": {"r²SCAN+rVV10": 1.47, "r²SCAN": 1.52, "PBEsol": 1.21, "LDA": 1.13, "HSE06": 2.16}, "lattice_constants_A": {"r²SCAN+rVV10": [5.241, 5.036, 5.059], "r²SCAN": [5.256, 5.048, 5.074], "PBEsol": [5.232, 5.03, 5.051], "LDA": [5.187, 4.992, 5.008], "HSE06": [5.246, 5.043, 5.069]}, "what_explains_them_in_r²SCAN+rVV10": {"volume_per_cation_site_A3": 33.38, "density_g_per_cm3": 7.946, "by_element": {"Sc": {"coordination": 6.2, "bond_A": 2.134, "bader_charge_e": 2.11, "mean_born_charge_e": 4.04, "shift_against_O_pm_per_MV_per_cm": 1.01, "shift_against_O_pm_per_percent_of_strain": -1.6}, "Hf": {"coordination": 6.5, "bond_A": 2.126, "bader_charge_e": 2.66, "mean_born_charge_e": 5.18, "shift_against_O_pm_per_MV_per_cm": 0.8, "shift_against_O_pm_per_percent_of_strain": -1.16}, "Zr": {"coordination": 6.4, "bond_A": 2.137, "bader_charge_e": 2.59, "mean_born_charge_e": 5.15, "shift_against_O_pm_per_MV_per_cm": 0.86, "shift_against_O_pm_per_percent_of_strain": -1.21}, "O": {"coordination": 3.4, "bond_A": 2.132, "bader_charge_e": -1.36, "mean_born_charge_e": -2.67}}, "largest_shear_stress_that_the_held_shape_leaves_GPa": 0.6, "anions'_mean_polar_shift_A": 0.278, "vacancies'_and_guest_anions'_sites": [{"what": "anion vacancy", "bonded_sites": ["Hf", "Zr", "Zr", "Zr"], "nearest_dopant_A": 4.0, "nearest_vacancy_A": 3.9}, {"what": "anion vacancy", "bonded_sites": ["Hf", "Sc", "Zr"], "nearest_dopant_A": 2.0, "nearest_vacancy_A": 3.9}, {"what": "anion vacancy", "bonded_sites": ["Hf", "Hf", "Zr", "Zr"], "nearest_dopant_A": 5.6, "nearest_vacancy_A": 4.2}], "effective_polar_frequency_per_cm": 311, "ions'_part_of_the_permittivity_33": {"linear": 19.9, "between fields of ±1 MV/cm": 19.9}, "with_the_ions_clamped": {"e33_C_per_m2": 0.59, "C33_GPa": 422}, "ions'_part_of_e33_C_per_m2": {"linear": -2.25, "between strains of ±0.5%": -2.25}}}, "tetragonal (P4₂/nmc)": {"mean_static_permittivity": {"r²SCAN+rVV10": 41.2, "r²SCAN": 48.8, "PBEsol": 42.6, "LDA": 43.6, "HSE06": 42.2}, "static_permittivity's_principal_values": {"r²SCAN+rVV10": [19.7, 48.9, 54.8], "r²SCAN": [20.0, 44.1, 82.2], "PBEsol": [21.1, 50.2, 56.5], "LDA": [21.0, 48.4, 61.3], "HSE06": [19.6, 46.6, 60.3]}, "mean_optical_permittivity": {"r²SCAN+rVV10": 5.28, "r²SCAN": 5.2, "PBEsol": 5.81, "LDA": 5.91, "HSE06": 4.87}, "Hill_bulk_and_shear_moduli_GPa": {"r²SCAN+rVV10": [193, 72]}, "gap_eV": {"r²SCAN+rVV10": 1.19, "r²SCAN": 1.27, "PBEsol": 0.9, "LDA": 0.82, "HSE06": 1.8}, "lattice_constants_A": {"r²SCAN+rVV10": [5.155, 5.066, 5.065], "r²SCAN": [5.187, 5.077, 5.081], "PBEsol": [5.141, 5.06, 5.059], "LDA": [5.081, 5.016, 5.014], "HSE06": [5.163, 5.071, 5.069]}, "share_of_Hf_and_Zr_with_eight_bonds_of_those_that_vacancies_allow": {"r²SCAN+rVV10": 0.75, "r²SCAN": 0.64, "PBEsol": 0.75, "LDA": 1.0, "HSE06": 0.69}, "what_explains_them_in_r²SCAN+rVV10": {"volume_per_cation_site_A3": 33.07, "density_g_per_cm3": 8.022, "by_element": {"Sc": {"coordination": 6.3, "bond_A": 2.152, "bader_charge_e": 2.12, "mean_born_charge_e": 3.93, "shift_against_O_pm_per_MV_per_cm": 2.4}, "Hf": {"coordination": 6.6, "bond_A": 2.13, "bader_charge_e": 2.73, "mean_born_charge_e": 5.34, "shift_against_O_pm_per_MV_per_cm": 2.06}, "Zr": {"coordination": 6.3, "bond_A": 2.155, "bader_charge_e": 2.54, "mean_born_charge_e": 5.08, "shift_against_O_pm_per_MV_per_cm": 2.24}, "O": {"coordination": 3.4, "bond_A": 2.143, "bader_charge_e": -1.36, "mean_born_charge_e": -2.69}}, "largest_shear_stress_that_the_held_shape_leaves_GPa": 0.6, "anions'_mean_tetragonal_shift_along_a_b_c_A": [0.25, 0.0, 0.0], "vacancies'_and_guest_anions'_sites": [{"what": "anion vacancy", "bonded_sites": ["Hf", "Zr", "Zr", "Zr"], "nearest_dopant_A": 4.1, "nearest_vacancy_A": 2.6}, {"what": "anion vacancy", "bonded_sites": ["Zr", "Zr", "Zr", "Zr"], "nearest_dopant_A": 4.1, "nearest_vacancy_A": 2.6}, {"what": "anion vacancy", "bonded_sites": ["Hf", "Hf", "Sc", "Zr"], "nearest_dopant_A": 2.1, "nearest_vacancy_A": 3.3}], "effective_polar_frequency_per_cm": 219, "ions'_part_of_the_permittivity_33": {"linear": 48.3, "between fields of ±1 MV/cm": 51.4}}}, "monoclinic (P2₁/c)": {"mean_static_permittivity": {"r²SCAN+rVV10": 18.3, "r²SCAN": 18.6, "PBEsol": 19.3, "LDA": 18.4, "HSE06": 17.8}, "static_permittivity's_principal_values": {"r²SCAN+rVV10": [15.3, 19.1, 20.4], "r²SCAN": [15.7, 19.3, 20.8], "PBEsol": [16.1, 20.0, 21.7], "LDA": [15.3, 19.1, 20.7], "HSE06": [15.3, 18.3, 19.8]}, "mean_optical_permittivity": {"r²SCAN+rVV10": 5.03, "r²SCAN": 4.99, "PBEsol": 5.48, "LDA": 5.52, "HSE06": 4.63}, "Hill_bulk_and_shear_moduli_GPa": {"r²SCAN+rVV10": [169, 91]}, "gap_eV": {"r²SCAN+rVV10": 1.37, "r²SCAN": 1.4, "PBEsol": 1.09, "LDA": 1.01, "HSE06": 2.01}, "lattice_constants_A": {"r²SCAN+rVV10": [5.26, 5.113, 5.197], "r²SCAN": [5.297, 5.137, 5.193], "PBEsol": [5.265, 5.113, 5.185], "LDA": [5.208, 5.067, 5.152], "HSE06": [5.299, 5.141, 5.176]}, "what_explains_them_in_r²SCAN+rVV10": {"angles_deg": [90.0, 90.0, 99.1], "volume_per_cation_site_A3": 34.49, "density_g_per_cm3": 7.69, "by_element": {"Sc": {"coordination": 5.7, "bond_A": 2.113, "bader_charge_e": 2.08, "mean_born_charge_e": 3.87, "shift_against_O_pm_per_MV_per_cm": 0.5}, "Hf": {"coordination": 6.3, "bond_A": 2.119, "bader_charge_e": 2.61, "mean_born_charge_e": 5.0, "shift_against_O_pm_per_MV_per_cm": 0.5}, "Zr": {"coordination": 6.5, "bond_A": 2.136, "bader_charge_e": 2.62, "mean_born_charge_e": 5.17, "shift_against_O_pm_per_MV_per_cm": 0.53}, "O": {"coordination": 3.4, "bond_A": 2.128, "bader_charge_e": -1.35, "mean_born_charge_e": -2.63}}, "largest_shear_stress_that_the_held_shape_leaves_GPa": 0.3, "vacancies'_and_guest_anions'_sites": [{"what": "anion vacancy", "bonded_sites": ["Hf", "Hf", "Hf", "Sc"], "nearest_dopant_A": 2.2, "nearest_vacancy_A": 3.6}, {"what": "anion vacancy", "bonded_sites": ["Hf", "Sc", "Zr"], "nearest_dopant_A": 2.0, "nearest_vacancy_A": 3.0}, {"what": "anion vacancy", "bonded_sites": ["Hf", "Hf", "Zr", "Zr"], "nearest_dopant_A": 3.9, "nearest_vacancy_A": 3.0}], "effective_polar_frequency_per_cm": 353, "ions'_part_of_the_permittivity_33": {"linear": 13.9, "between fields of ±1 MV/cm": 13.9}}}}, "changes": {"from": "Hf0.5Zr0.5O2 with Sc on 6.25% of the cation sites and compensating vacancies on 1.56% of the O sites, stress-free", "the polar phase's mean static permittivity": {"r²SCAN+rVV10": 0.4, "r²SCAN": 0.3, "PBEsol": 0.4, "LDA": 0.6, "HSE06": 0.3, "methods_agree_on_the_sign": "yes"}, "the polar phase's e33, in C/m²": {"r²SCAN+rVV10": -0.34, "r²SCAN": -0.31, "PBEsol": -0.33, "LDA": -0.38, "HSE06": -0.26, "methods_agree_on_the_sign": "yes"}, "the polar phase's d33 with its plane clamped, in pm/V": {"r²SCAN+rVV10": -1.17, "r²SCAN": -1.03, "PBEsol": -1.21, "LDA": -1.4, "HSE06": -0.82, "methods_agree_on_the_sign": "yes"}, "the tetragonal phase's mean static permittivity": {"r²SCAN+rVV10": -15.8, "r²SCAN": -32.9, "PBEsol": -19.4, "LDA": 0.0, "HSE06": -20.2, "methods_agree_on_the_sign": "too close to tell"}, "the monoclinic phase's mean static permittivity": {"r²SCAN+rVV10": 0.1, "r²SCAN": 0.0, "PBEsol": 0.2, "LDA": 0.3, "HSE06": -0.1, "methods_agree_on_the_sign": "too close to tell"}}, "r²SCAN+rVV10_structure_of_the_polar_phase": {"cell_A": [[10.482, 0.0, 0.0], [0.0, 10.072, 0.0], [0.0, 0.0, 10.118]], "fractional_positions": {"Sc": "0.9840 0.9936 0.9973; 0.7762 0.4725 0.7410", "Hf": "0.9830 0.9900 0.5006; 0.0172 0.7607 0.2495; 0.9840 0.4907 0.4986; 0.0177 0.2573 0.7515; 0.7361 0.7561 0.5003; 0.7341 0.2572 0.4988; 0.4969 0.7686 0.7360; 0.5159 0.7564 0.2507; 0.4868 0.4929 0.0017; 0.4871 0.4900 0.5029; 0.5190 0.2634 0.7513; 0.2677 0.9904 0.2500; 0.2322 0.7599 0.0002; 0.2301 0.7566 0.4981; 0.2322 0.2592 0.0016", "Zr": "0.0128 0.7571 0.7547; 0.9817 0.4920 0.9993; 0.0167 0.2552 0.2477; 0.7683 0.9906 0.7514; 0.7661 0.9908 0.2501; 0.7395 0.7673 0.0177; 0.7667 0.4915 0.2522; 0.7369 0.2584 0.0015; 0.4823 0.9954 0.9923; 0.4859 0.9944 0.5000; 0.5152 0.2586 0.2513; 0.2598 0.9937 0.7485; 0.2678 0.4916 0.7530; 0.2661 0.4910 0.2501; 0.2339 0.2569 0.5002", "O": "0.8618 0.8535 0.8750; 0.8828 0.8532 0.6247; 0.8678 0.8530 0.3768; 0.8850 0.8558 0.1289; 0.9170 0.5941 0.8237; 0.8181 0.5892 0.5673; 0.9363 0.5899 0.3196; 0.8160 0.5897 0.0727; 0.8729 0.3466 0.8742; 0.8856 0.3505 0.6227; 0.8664 0.3549 0.3753; 0.8832 0.3562 0.1251; 0.9343 0.0871 0.8111; 0.8139 0.0860 0.5664; 0.9354 0.0877 0.3219; 0.8135 0.0880 0.0698; 0.6143 0.8658 0.8785; 0.6280 0.8924 0.6257; 0.6163 0.8944 0.3669; 0.5721 0.6576 0.5807; 0.6831 0.6593 0.3243; 0.5728 0.6624 0.0721; 0.6211 0.3996 0.8749; 0.6337 0.3916 0.6238; 0.6165 0.3947 0.3767; 0.6324 0.3941 0.1255; 0.6789 0.1551 0.8235; 0.5657 0.1626 0.5708; 0.6839 0.1613 0.3210; 0.5676 0.1548 0.0732; 0.3596 0.8548 0.8660; 0.3663 0.8538 0.3800; 0.3930 0.8589 0.1233; 0.4435 0.5948 0.8239; 0.3264 0.6020 0.5802; 0.4357 0.5902 0.3250; 0.3213 0.5941 0.0719; 0.3708 0.3573 0.8766; 0.3847 0.3571 0.6257; 0.3673 0.3577 0.3775; 0.3834 0.3558 0.1246; 0.4346 0.0899 0.8145; 0.3156 0.0836 0.5659; 0.4327 0.0898 0.3177; 0.3160 0.0892 0.0672; 0.1144 0.8926 0.8759; 0.1358 0.8897 0.6241; 0.1163 0.8954 0.3756; 0.1403 0.8897 0.1285; 0.1803 0.6560 0.8248; 0.0683 0.6559 0.5719; 0.1840 0.6594 0.3219; 0.0673 0.6601 0.0705; 0.1181 0.3962 0.8750; 0.1351 0.3949 0.6250; 0.1166 0.3926 0.3753; 0.1346 0.3960 0.1247; 0.1867 0.1658 0.8190; 0.0678 0.1566 0.5710; 0.1858 0.1591 0.3181; 0.0677 0.1621 0.0678"}}, "notes_on_the_results": {"doubts": ["In r²SCAN+rVV10, r²SCAN, PBEsol and HSE06 the tetragonal cell has distorted with the cell's own period, and only 64 to 75% of the Hf and Zr that could have eight bonds keep them. That can halve its permittivity. The other methods are in a less distorted form."]}, "run_times": ["one phase's search with PET-MAD, and its r²SCAN+rVV10 relaxations in our DFT code, 3 runs (95 atoms): 752 to 953 s each on 4 vCPUs (AMD EPYC).", "one phase's search with PET-MAD, and its r²SCAN+rVV10 relaxations in our DFT code, 3 runs (95 atoms): 1,273 to 1,340 s each on 8 vCPUs (AMD EPYC).", "r²SCAN+rVV10 single points in our DFT code with a vacancy on each distinct site, and relaxations with steps from PET-MAD, 6 runs (93 to 94 atoms): 1,269 to 2,415 s each on 8 vCPUs (AMD EPYC).", "r²SCAN+rVV10 relaxations and responses to fields and strains, for 3 phases, in our DFT code (93 atoms): 231 s on one H200.", "the phases relaxed again in r²SCAN, in our DFT code, with steps from PET-MAD (93 atoms): 517 s on 8 vCPUs (AMD EPYC).", "r²SCAN relaxations and responses to fields and strains, for 3 phases, in our DFT code (93 atoms): 133 s on one H200.", "the phases relaxed again in PBEsol, in our DFT code, with steps from PET-MAD (93 atoms): 287 s on 8 vCPUs (AMD EPYC).", "PBEsol relaxations and responses to fields and strains, for 3 phases, in our DFT code (93 atoms): 120 s on one H200.", "the phases relaxed again in LDA, in our DFT code, with steps from PET-MAD (93 atoms): 369 s on 8 vCPUs (AMD EPYC).", "LDA relaxations and responses to fields and strains, for 3 phases, in our DFT code (93 atoms): 92 s on one H200.", "HSE06 relaxations and responses to fields and strains, for 3 phases, in our DFT code (93 atoms): 480 s on one H200."]}